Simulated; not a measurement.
{"series": "recombinative desorption, as the reaction changes (crystal: Si₀.₇₅Ge₀.₂₅; face: (001)-2×1; cover of the other sites: none; site: neighbouring atoms of two dimers in one row; site's atoms: Si and Ge; strain: that of growth on Si)", "what_changes": "the reaction", "about": "These values are gathered from the members' own records, and the series may have further members that aren't given here. A pair of members is compared in the methods that have both. The methods disagree on it if two put it in opposite orders, each by more than any stated margin, and it's otherwise too close to tell if one is within that margin. Signs are counted likewise. A percentage is null where the mean size is within the margin. Agreement between methods doesn't show that they're right.", "quantities": [{"quantity": "the largest rise on the whole way from the reactants to the products, any desorption included, in eV", "methods_and_checks": ["Plane-wave PAW DFT on slabs in the DFT code, with no zero-point terms. A learned potential proposed the structures, r²SCAN+rVV10 converged them, and any other method is a single point on those. This sort of step missed our check against measurements. Against 6 measured barriers to the desorption of H₂ from Si, Ge and diamond, and of HCl and HBr from Ge, with zero-point terms added and the lowest of our mechanisms for each, r²SCAN+rVV10 was off by 0.33 eV on average (15% of their mean size), and too high in 4. On the same structures the error was 0.34 eV (15%) in HSE06-D3(BJ), 0.43 eV (19%) in rev-vdW-DF2, 0.49 eV (21%) in RPBE. Of 8 differences over 0.3 eV between those cases, r²SCAN+rVV10 had the right sign in 8, and was off by 0.63 eV (39%) on average. Most of the references rest on desorption peaks with an assumed prefactor, and are uncertain by about 15%. The largest misses, on diamond, are each for one mechanism. RPBE has no dispersion term, so can put a state that dispersion binds, as it does a large adsorbed molecule, far too high. The methods' agreement is therefore also counted without it."], "members": [{"member": "Cl* + H* → HCl(g), at neighbouring atoms of two dimers in one row (Si–Cl and Ge–H)", "note": "No saddle was found.", "r²SCAN+rVV10": 2.19, "HSE06-D3(BJ)": 2.1, "rev-vdW-DF2": 1.88, "RPBE": 1.51}, {"member": "H* + H* → H₂(g), at neighbouring atoms of two dimers in one row (Si–H and Ge–H)", "r²SCAN+rVV10": 1.66, "HSE06-D3(BJ)": 1.68, "rev-vdW-DF2": 1.43, "RPBE": 1.45}], "agreement": {"margin": 0.03, "all methods but RPBE": {"on_each_member's_sign": {"agree": 2, "disagree": 0}, "on_each_pair's_order": {"agree": 1, "disagree": 0}}, "all methods": {"on_each_member's_sign": {"agree": 2, "disagree": 0}, "on_each_pair's_order": {"agree": 1, "disagree": 0}}, "HSE06-D3(BJ) against r²SCAN+rVV10": {"on_each_member's_sign": {"agree": 2, "disagree": 0}, "on_each_pair's_order": {"agree": 1, "disagree": 0}, "mean_difference": -0.035, "mean_absolute_difference_as_percent_of_the_mean_size": 2.9, "mean_absolute_difference_in_changes_between_members_as_percent_of_their_mean_size": 20.8}, "rev-vdW-DF2 against r²SCAN+rVV10": {"on_each_member's_sign": {"agree": 2, "disagree": 0}, "on_each_pair's_order": {"agree": 1, "disagree": 0}, "mean_difference": -0.27, "mean_absolute_difference_as_percent_of_the_mean_size": 14.0, "mean_absolute_difference_in_changes_between_members_as_percent_of_their_mean_size": 15.1}, "RPBE against r²SCAN+rVV10": {"on_each_member's_sign": {"agree": 2, "disagree": 0}, "on_each_pair's_order": {"agree": 1, "disagree": 0}, "mean_difference": -0.445, "mean_absolute_difference_as_percent_of_the_mean_size": 23.1, "mean_absolute_difference_in_changes_between_members_as_percent_of_their_mean_size": 88.7}}}, {"quantity": "the reaction energy, in eV", "methods_and_checks": ["Plane-wave PAW DFT on slabs in the DFT code, with no zero-point terms. A learned potential proposed the structures, r²SCAN+rVV10 converged them, and any other method is a single point on those. This sort of step missed our check against measurements. Against 6 measured barriers to the desorption of H₂ from Si, Ge and diamond, and of HCl and HBr from Ge, with zero-point terms added and the lowest of our mechanisms for each, r²SCAN+rVV10 was off by 0.33 eV on average (15% of their mean size), and too high in 4. On the same structures the error was 0.34 eV (15%) in HSE06-D3(BJ), 0.43 eV (19%) in rev-vdW-DF2, 0.49 eV (21%) in RPBE. Of 8 differences over 0.3 eV between those cases, r²SCAN+rVV10 had the right sign in 8, and was off by 0.63 eV (39%) on average. Most of the references rest on desorption peaks with an assumed prefactor, and are uncertain by about 15%. The largest misses, on diamond, are each for one mechanism. RPBE has no dispersion term, so can put a state that dispersion binds, as it does a large adsorbed molecule, far too high. The methods' agreement is therefore also counted without it."], "members": [{"member": "Cl* + H* → HCl(g), at neighbouring atoms of two dimers in one row (Si–Cl and Ge–H)", "r²SCAN+rVV10": 2.19, "HSE06-D3(BJ)": 2.1, "rev-vdW-DF2": 1.88, "RPBE": 1.51}, {"member": "H* + H* → H₂(g), at neighbouring atoms of two dimers in one row (Si–H and Ge–H)", "r²SCAN+rVV10": 1.31, "HSE06-D3(BJ)": 1.24, "rev-vdW-DF2": 0.99, "RPBE": 0.82}], "agreement": {"margin": 0.03, "all methods but RPBE": {"on_each_member's_sign": {"agree": 2, "disagree": 0}, "on_each_pair's_order": {"agree": 1, "disagree": 0}}, "all methods": {"on_each_member's_sign": {"agree": 2, "disagree": 0}, "on_each_pair's_order": {"agree": 1, "disagree": 0}}, "HSE06-D3(BJ) against r²SCAN+rVV10": {"on_each_member's_sign": {"agree": 2, "disagree": 0}, "on_each_pair's_order": {"agree": 1, "disagree": 0}, "mean_difference": -0.08, "mean_absolute_difference_as_percent_of_the_mean_size": 4.6, "mean_absolute_difference_in_changes_between_members_as_percent_of_their_mean_size": 2.3}, "rev-vdW-DF2 against r²SCAN+rVV10": {"on_each_member's_sign": {"agree": 2, "disagree": 0}, "on_each_pair's_order": {"agree": 1, "disagree": 0}, "mean_difference": -0.315, "mean_absolute_difference_as_percent_of_the_mean_size": 18.0, "mean_absolute_difference_in_changes_between_members_as_percent_of_their_mean_size": 1.1}, "RPBE against r²SCAN+rVV10": {"on_each_member's_sign": {"agree": 2, "disagree": 0}, "on_each_pair's_order": {"agree": 1, "disagree": 0}, "mean_difference": -0.585, "mean_absolute_difference_as_percent_of_the_mean_size": 33.4, "mean_absolute_difference_in_changes_between_members_as_percent_of_their_mean_size": 21.6}}}]}